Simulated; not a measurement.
{"formula": "RbDyS2", "space_group": "R-3m", "property": "point defect", "of": {"defect": "Rb vacancy"}, "method": {"name": "r²SCAN+rVV10 supercell at one k-point, searched from several starting structures in PBEsol, corrected for its size, and set against HSE06's band edges", "program": "VASP 6.6.1, with our DFT code for the band edges and the permittivity, and pydefect 0.10.1 for the correction", "known_error": "This sort of defect wasn't checked systematically, but donors' levels deeper than 0.1 eV were 0.4 eV from measured ones on average, and anion vacancies' 0.6 eV, and localised holes were up to 0.8 eV too deep; formation energies were 0.5 eV off for Schottky and Frenkel pairs, nearly all in halides, and a like calculation of neutral oxygen vacancies was 0.8 eV off."}, "notes": ["Charges from +1 to −1 were calculated, in a supercell of 48 atoms whose images lie 11.3 Å apart. There, at one mean-value k-point, away from Γ, VASP relaxed eight defect structures with PBEsol, and then, with r²SCAN+rVV10, the best at each charge that the defect held. A relaxation stops, often at its first step in the second functional, once it is predicted to gain under 4 meV more in the first or 8 meV in the second, and that gain is counted. One that runs out of steps may have up to 50 meV left. The size correction (after Kumagai and Oba) uses a static permittivity of 7.3 to 13.0 by axis.", "The remaining notes are on the crystal's structure and ground state.", "Dy is calculated as trivalent, with its 4f electrons held in the core, so their moment and levels are left out. Its PAW file is pslibrary's, regenerated with an added f projector that was set by agreement with VASP.", "The gap in r²SCAN+rVV10 is usually too narrow, but the 4f levels that are left out, above all Pr's and Tb's, can really lie inside a wide gap, and make the real one narrower still."], "caution": "Some of these results are doubtful; see the notes after them.", "structure": {"cell": {"a": 4.036, "c": 22.828}, "sites": [["Rb", "3a", 0, 0, 0], ["Dy", "3b", 0, 0, 0.5], ["S", "6c", 0, 0, 0.2312]], "relaxed_in": "r²SCAN+rVV10", "starting_structure": "a measured one from the Crystallography Open Database"}, "values": {"host_band_gap_eV": 3.19, "stable_charges": [1, 0, -1], "transition_levels": [{"charges": "+1/0", "above_valence_band_eV": 0.31, "below_conduction_band_eV": 2.88}, {"charges": "0/-1", "above_valence_band_eV": 0.36, "below_conduction_band_eV": 2.83, "kind": "hole localised at the defect"}], "formation_energy_with_fermi_level_at_valence_band_top_eV": {"+1": 0.91, "0": 1.22, "-1": 1.59}, "formation_energy_with_fermi_level_in_mid_gap_eV": -0.01, "growth_for_these_energies": {"favours_the_defect": "most", "chemical_potentials_from_elements_at_0_K_eV": {"Rb": -2.56}, "in_equilibrium_with": ["solid Dy₆S₁₁ (structure by analogy)", "solid Rb₂S₅ from the Materials Project"]}, "opposite_growth": {"chemical_potentials_from_elements_at_0_K_eV": {"Rb": 0.0}, "in_equilibrium_with": ["elemental Rb"], "adds_to_formation_energy_eV": 2.56}, "unpaired_electrons": {"+1": 0, "0": 1, "-1": 0}}, "ground_state": {"method": "r²SCAN+rVV10", "program": "our DFT code", "energy_above_hull_meV_per_atom": 0, "magnetic_order_without_4f_moments": "none"}, "notes_on_the_results": {"notes": ["Aligned by the mean electrostatic potential, HSE06's valence-band top lies 0.36 eV below r²SCAN+rVV10's, and its conduction-band bottom 0.23 eV above r²SCAN+rVV10's, whose gap is 2.61 eV with the supercell's settings. The 4f electrons of Dy are held in the core, so any band edge, level or trapping that they would bring is left out. Unless it is said below, a deep level stays put while those edges move, so its depth changes by that edge's shift.", "At the level (0/−1) the hole is localised on a pair of S that were 3.73 Å apart. Its energy is taken from the orbital that it empties, in the distorted cell with that orbital filled, since r²SCAN would spread it out, and moves with the valence-band top from r²SCAN to HSE06. In our tests holes that spread this far over their neighbours came out 0.2 to 0.3 eV too deep in a cell of the usual size.", "At a charge of −1, its 6 nearest S (at first 3.30 Å away) move about 0.05 Å outwards. At a charge of +1, one S atom nearby moves 1.1 Å towards the site, and then has 1 S at 2.11 Å, while one other S atom moves 1.1 Å towards the site. At a charge of 0 the defect has the localised hole. It is shared by two S, which close from 3.73 to 3.49 Å and hold 38% and 20% of its orbital.", "The following capture's numbers are only for information, and aren't settled, since the carrier is loosely trapped, and in GaN such a one's emission came out 0.8 eV too low. At a charge of 0 the defect can capture an electron from the conduction-band bottom, which frees 2.83 eV. The atoms then move, by 3.1 amu^½ Å in mass-weighted distance, and give 0.50 eV to phonons, so the emission peaks at 2.33 eV. Of that relaxation, 0.21 eV is the correction for the cell's size, mostly for the ions' polarisation beyond it. The motion and its forces are only those within the cell. By the forces that set off that motion, the phonons' mean energy is 24 meV, and so the Huang–Rhys factor is 21. That makes the band 0.26 eV wide at half its height in the cold, and 0.39 eV at 300 K. The two states' parabolas cross 2.7 eV up, which is the classical barrier to capture without light. Any error in HSE06's gap passes into these energies.", "With the Fermi level less than 1.61 eV below the conduction-band bottom its energy is below zero, so it would form until it had pushed the Fermi level back.", "The charge 0 is stable by only 0.03 eV, which is within this method's error, so it may not be stable at all. Only the nearest neighbours are listed, so longer bonds may be left out. HSE06 often makes so wide a gap too narrow, by a few tenths of an eV or, in the widest, by over 2 eV, so levels may lie further from one edge or both than is given, and one just inside the true gap may be missed. The edges' error also passes into the formation energies of charged states, and of those with a shallow or localised carrier."]}, "run_times": {"this_property": ["Our DFT code, r²SCAN single point, 2 runs (4 atoms): 5 s (100 k-points) and 6 s (432 k-points) on 4 vCPUs (AMD EPYC).", "Our DFT code, r²SCAN single point with band energies, 3 runs (4 atoms): from 5 s (100 k-points, bands at 8 k-points) to 6 s (196 k-points, bands at 4 k-points) on 4 vCPUs (AMD EPYC), summing to 17 s.", "Our DFT code, HSE06 single point (4 atoms, 100 k-points): 11 s on 16 vCPUs (AMD EPYC).", "Our DFT code, r²SCAN DFPT Γ-point phonons, permittivity and Born charges with their ground state (4 atoms, 100 k-points, 240-point k-mesh for the field's response in a reduced basis, 1,400-point k-mesh for the sum of the electric susceptibility): 2.7 min on 4 vCPUs (AMD EPYC).", "pydefect, finite-size charge corrections, 13 runs: 2 to 3 s each on 4 vCPUs (AMD EPYC), summing to 29 s.", "Its runs, timed or not, include those on the perfect crystal, and any on an element, but not those behind its hull of competing phases."]}}